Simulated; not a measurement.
{"material": "amorphous Sn₆₉Zn₃₁ oxide", "nominal_atomic_percent": {"O": 62.83, "Sn": 25.65, "Zn": 11.52}, "how_its_cells_were_made": "The learned potential PET-MAD-S 1.6 cooled 6 melts of about 101 atoms (starting temperature 3400 to 3800 K) at 75 to 83 K/ps, with its pressure corrected to DFT's, to 45% of their starting temperature, and then to 300 K in a few ps. VASP, in r²SCAN+rVV10 without spin, then relaxed each glass's atoms and volume at 0 K. Springs kept the hot anions from pairing. So fast a quench leaves more disorder than a real glass has, and the composition may really crystallise or unmix.", "cell": "Number 4 of 6. One cell's values scatter about the glass's.", "atoms_in_the_cell": {"O": 64, "Sn": 26, "Zn": 12}, "structure": {"method": "A learned potential's quench, last relaxed in r²SCAN+rVV10 by our DFT code.", "cubic_cell_side_angstrom": 10.893, "positions_angstrom": {"O": [[3.44, 9.38, 9.34], [5.24, 1.35, 4.77], [8.31, 0.42, 2.55], [0.98, 3.13, 1.53], [9.04, 3.78, 8.02], [0.76, 4.54, 6.08], [4.54, 2.94, 2.45], [2.27, 2.51, 8.73], [2.64, 5.44, 7.85], [6.31, 1.43, 7.5], [5.21, 9.75, 0.33], [9.63, 6.75, 1.18], [5.0, 7.33, 7.76], [7.87, 10.47, 10.67], [0.62, 10.32, 8.12], [0.27, 2.06, 6.73], [1.39, 7.11, 10.14], [2.3, 7.93, 1.67], [3.05, 5.44, 2.24], [10.76, 10.64, 5.2], [0.85, 6.26, 3.41], [5.38, 4.16, 8.72], [8.3, 8.42, 7.28], [6.25, 4.88, 0.97], [8.72, 3.24, 1.19], [6.44, 4.85, 6.55], [2.42, 2.78, 4.13], [7.57, 6.14, 2.92], [3.5, 0.15, 2.26], [6.63, 7.14, 5.3], [10.56, 2.04, 10.02], [3.94, 3.52, 6.41], [6.31, 9.72, 8.58], [1.87, 8.2, 7.48], [10.36, 2.56, 4.27], [4.68, 1.09, 9.41], [0.03, 4.62, 10.29], [7.17, 7.69, 10.02], [7.85, 10.71, 5.11], [1.7, 10.21, 0.2], [4.77, 7.32, 3.02], [5.14, 4.95, 4.23], [10.51, 6.37, 7.96], [8.99, 5.29, 5.35], [2.92, 4.42, 10.58], [7.37, 2.64, 9.7], [8.09, 2.56, 6.02], [7.17, 3.27, 3.57], [4.84, 9.68, 6.03], [5.89, 9.9, 3.31], [1.12, 0.75, 2.94], [6.18, 1.31, 0.87], [10.7, 9.21, 2.63], [4.57, 6.84, 10.75], [10.86, 7.63, 5.57], [2.84, 0.53, 5.62], [10.15, 8.52, 9.81], [8.49, 5.47, 10.11], [3.0, 6.72, 5.5], [7.24, 8.35, 1.65], [8.7, 0.26, 8.45], [2.9, 1.82, 0.28], [8.69, 8.33, 3.98], [2.62, 9.13, 3.99]], "Sn": [[9.89, 3.57, 6.05], [1.37, 3.12, 10.41], [6.68, 0.74, 9.47], [4.55, 5.35, 7.3], [6.71, 3.05, 1.63], [1.06, 1.37, 4.95], [8.37, 9.18, 9.12], [3.65, 0.0, 10.77], [1.39, 9.01, 9.37], [4.37, 3.16, 4.5], [7.61, 6.48, 0.77], [9.18, 3.52, 10.09], [6.59, 7.97, 3.52], [10.32, 6.48, 9.96], [1.69, 9.8, 2.22], [9.35, 10.24, 3.86], [7.04, 3.35, 7.74], [2.6, 2.15, 2.22], [5.23, 8.3, 9.64], [7.11, 5.15, 4.65], [10.16, 7.27, 3.09], [2.79, 6.27, 0.42], [6.83, 10.35, 1.5], [1.24, 6.4, 6.67], [2.77, 7.05, 3.51], [4.16, 10.49, 4.23]], "Zn": [[3.59, 8.34, 6.64], [7.24, 1.52, 4.38], [4.58, 0.76, 6.83], [8.14, 0.61, 6.73], [6.44, 8.55, 6.69], [10.18, 2.88, 2.41], [4.97, 5.45, 2.29], [4.05, 3.04, 9.5], [10.65, 1.06, 8.39], [9.22, 6.94, 6.51], [0.45, 9.31, 6.46], [2.03, 3.53, 7.18]]}}, "density": {"method": "The volume that VASP's r²SCAN+rVV10 gave after the learned potential's quench.", "known_error": "It was 4% from the measured density (root mean square) in 45 oxide glasses and dense films.", "g_per_cm3": 6.29}, "thermal_conductivity": {"method": "Calculated by the harmonic theory of Allen and Feldman, in r²SCAN+rVV10 without spin, by our plane-wave PAW DFT code. That relaxed the cell's atoms again at its volume, to 0.003 eV/Å, and found its force constants by perturbation theory, at 500 eV and Γ. They were interpolated to 4×4×4 wavevectors, with the long-ranged forces of the Born charges. A mode's diffusivity sums its couplings to the others by the heat flux, and we gave that sum's delta function a Gaussian's standard deviation of 1.1 meV, which is four spacings of the lower half of the modes. The modes have Bose–Einstein statistics, and the structure is frozen at every temperature. Anharmonicity, the long free paths of sound waves, any electrons' heat and a film's interfaces are left out.", "known_error": "It usually reads low, and it failed its check on films. For about 55 bulk oxide glasses at room temperature, it gave a median 0.8 of the measured value, and 0.65 to 1.1 for eight in ten. About a quarter of those were measured as diffusivities, which we multiplied by our own heat capacities. For 19 oxide and nitride films the median was 0.8 too, but that range was 0.5 to 1.6, and it predicted the changes between one laboratory's films no better than assuming none. In–Zn and In–Ga–Zn oxides read 0.45 to 0.75, and no oxide of Hf or Zr could be checked. Other temperatures are nearly unchecked, and the cold values can be much lower still, as Si₃N₄'s was at 100 K.", "at_300_k_w_per_m_k": 0.754, "along_x_y_and_z_at_300_k_w_per_m_k": [0.751, 0.726, 0.786], "by_temperature_w_per_m_k": {"100 K": 0.408, "150 K": 0.541, "200 K": 0.637, "250 K": 0.706, "300 K": 0.754, "400 K": 0.814, "500 K": 0.847, "600 K": 0.867}}, "dielectric_response": {"method": "Perturbation theory in r²SCAN+rVV10 by our DFT code, on a shifted 2×2×2 mesh, with the ions' part from the harmonic modes at Γ. One soft mode can dominate that part in a cell.", "known_error": "These weren't themselves checked against measurements. In 356 oxide cells both constants were a median 2% above those of a method in VASP, whose static constant erred by about 25% against measured oxides. That one was 1.6 to 1.8 times too high for five of nine films with much La or Zr, and only 0.4 to 0.6 of the four highest measured constants, those of Nb₂O₅, SrTa₂O₆, LaLuO₃ and a bismuth borate.", "electronic_dielectric_constant": 4.21, "static_dielectric_constant": 14.0, "mean_born_charges_e": {"O": -2.05, "Sn": 4.05, "Zn": 2.18}}, "run_times": ["r²SCAN+rVV10 relaxation, perturbation theory with a field and Allen–Feldman sums in our DFT code (102 atoms): 690 s on 16 vCPUs (AMD EPYC)."]}